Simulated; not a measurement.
{"formula": "ScAlO3", "space_group": "R-3", "property": "spin–orbit splittings at the band edges", "method": {"name": "r²SCAN with spin–orbit coupling", "program": "dft", "known_error": "In our tests on 11 semiconductors with no atom heavier than tellurium, r²SCAN's split-off energies were typically 5% under the measured ones (in Carrier and Wei, arXiv:cond-mat/0403409), while its gaps are usually too narrow, and its spin splittings have had only one test against measurement (Sakano et al., arXiv:1205.3005)."}, "notes": ["The bands, and so the gap, were made self-consistent with spin–orbit coupling, with no atom moved.", "The crystal has an inversion, which with time reversal keeps every level twofold, so no band's spins are split.", "Coordinates of k are in the reciprocal axes of the conventional cell.", "The remaining notes are on the crystal's structure and ground state.", "The gap in r²SCAN is typically 20 to 30% too narrow, by our tests."], "values": {"r²SCAN_gap_without_the_coupling_eV": 5.04, "r²SCAN_gap_with_the_coupling_eV": 5.04, "valence_top_at": "near k = (0.48, −0.14, 0.27)", "conduction_bottom_at": "near k = (0.44, −0.43, 0.69)", "valence_spin_splitting_meV": 0, "valence_spin_splitting_coefficient_α_eV_Å": 0, "conduction_spin_splitting_meV": 0, "conduction_spin_splitting_coefficient_α_eV_Å": 0}, "structure": {"cell": {"a": 5.031, "c": 13.729}, "sites": [["Sc", "6c", 0, 0, 0.1382], ["Al", "6c", 0, 0, 0.347], ["O", "18f", 0.0189, 0.3776, 0.9221]], "relaxed_in": "r²SCAN", "starting_structure": "a calculated one from the Open Quantum Materials Database"}, "ground_state": {"method": "r²SCAN", "program": "dft", "energy_above_hull_meV_per_atom": 70, "magnetic_order": "none"}, "notes_on_the_results": {"notes": ["Without the coupling, neither edge is a threefold level that lies clear of the other bands, so no split-off energy is given.", "The remaining notes are on the crystal's structure and ground state.", "Another structure of this formula, a measured one (COD 1544886) in space group Pnma, lies 55 meV per atom below the crystal."]}, "run_times": {"this_property": ["r²SCAN+SOC single point with band energies (10 atoms, 98 k-points, with a search for the band edges over many further k-points): 8 s on 16 vCPUs (AMD EPYC)."]}}